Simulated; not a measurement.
{"material": "amorphous SiO₂/largely crystalline HfO₂ with an oxide layer of 75% Ti and 25% Mg", "family": "dipole layers between amorphous silica and largely crystalline hafnia", "design": {"dopant": "Mg", "codopant": "Ti", "share": 75}, "added_cations_1e14_per_cm2": {"Mg": 1.81, "Ti": 5.44}, "method": "Learned potentials made this structure. NEP89 quenched the two films, and PET-MAD relaxed them, and then, with every mass set to 25 u, melted the middle of the stack at 5000 K, held it at 3200 K for 4.5 ps, cooled it to 1400 K in 9 ps and then to 100 K, and relaxed it. r²SCAN at 500 eV (PAW, Γ point, dipole correction) then relaxed it for up to 12 steps, towards 0.12 eV/Å. Atoms tagged 0 stayed where the potentials put them, and those tagged 2 moved as one body. The undoped stacks' and crystalline oxides' values were calculated beforehand in the DFT code, with the same PAW files. A threshold shift is the vacuum step of a blank, which is the same stack with a layer of HfO₂, less this stack's.", "check_against_measurements": "This method missed its check: for six elements, differences between mean shifts were 0.32 V off, where 0.25 was allowed and predicting no change gives 0.44. That supports a large change's direction, and not its size. The other quantities are unchecked. Measured with Ti alone, in other stacks: about +0.25 V for 1 nm of its oxide (Maeng et al., Applied Physics Letters 96, 082905, 2010).", "limits": "There is no silicon channel, gate metal or fixed charge, and the layer was put at the interface by hand. The potentials have no explicit long-range electrostatics. PET-MAD's energies favour large dipoles more than r²SCAN's do, so it probably exaggerates differences between layers. The slab's free faces can set its gap. The melt's height is fixed by an assumed volume for each oxide, which the added thickness mostly repeats.", "note": "This is one small glass. Its step scatters from glass to glass by 0.6 to 1.2 V, depending on the layer, so only the mean of many is a prediction. A state's shares are as the DFT code divides it among the atoms, and another division would give other shares.", "zero_of_the_shifts": "The blank only adds HfO₂ to HfO₂, which should shift nothing, yet its vacuum step lies 0.26 ± 0.05 V from that of the stack with no layer, for an unknown cause. So the zero of these shifts is unsure by about that much, and those from the blank were mostly more negative than the measured ones. This layer's mean shift is negative from the blank and positive from the stack with no layer, so the calculation doesn't show which way it moves a threshold.", "threshold_shift_of_all_cells_V": {"mean": -0.209, "standard_error": 0.064, "cells": 125, "mean_from_the_stack_with_no_layer": 0.057}, "r2SCAN": {"vacuum_step_hafnia_less_silica_eV": -1.347, "slab_gap_eV": 3.506, "highest_filled_state_shares": {"Si": 0.0, "O": 0.95, "Hf": 0.04, "Ti": 0.01, "Mg": 0.0}, "lowest_empty_state_shares": {"Si": 0.02, "O": 0.2, "Hf": 0.0, "Ti": 0.78, "Mg": 0.0}, "threshold_shift_V": -0.57, "largest_force_left_eV_per_angstrom": 0.109, "dopants": {"Mg": {"effective_coordination_number": 3.65, "oxygen_bond_angstrom": 1.997, "share_of_its_oxygens_on_Si": 0.25, "share_of_its_oxygens_on_Hf": 0.62}, "Ti": {"effective_coordination_number": 4.33, "oxygen_bond_angstrom": 1.863, "share_of_its_oxygens_on_Si": 0.33, "share_of_its_oxygens_on_Hf": 0.58}}, "Si_O_Si_bridges": 43, "oxygens_on_one_Si": 10, "O_O_bonds": 0}, "structure_from_the_learned_potentials": {"cell_angstrom": [10.5, 10.5, 29.0], "elements": "Si Si O O Si O Si O O O O O Si O O O Si O O O O Si O O Si O O O O O Si O O O O O O Si O O Si O O O Si O O O O O O Si O Si O O O Si O Si Si O Si Si Si Si Si O Si O Si O O O O Hf O Hf O O Hf O O Hf Hf Hf O Hf Hf O Hf O O O O O O O O Hf Hf O O O Hf Hf O Hf O O O O O Hf O O Hf Hf O O O Hf O O O O O Hf O O O Hf Hf O O O O Hf Hf Hf O O O O O O O O O Ti O O O Mg Ti Ti Ti O Ti O Mg Ti O O O O", "tags": "1110110010101001010011110011100110001110111001110010000001111010000001102221222211111211211112222121222122122211211222111121112111222122112121211111111111111111111111", "positions_angstrom": [[9.794, 7.763, 11.742], [10.077, 4.883, 11.407], [9.435, 7.704, 10.153], [8.092, 8.083, 7.902], [0.244, 2.968, 9.205], [7.63, 9.836, 14.304], [3.524, 4.917, 7.927], [3.116, 3.634, 6.983], [2.993, 0.626, 10.834], [4.098, 6.416, 5.435], [4.538, 2.092, 18.023], [0.769, 2.7, 6.006], [2.607, 0.634, 12.41], [2.774, 8.664, 6.405], [2.64, 6.227, 7.568], [7.644, 1.686, 9.911], [5.498, 5.743, 6.067], [0.236, 4.447, 9.951], [1.29, 6.825, 5.479], [4.812, 10.078, 5.999], [4.77, 9.26, 10.559], [4.462, 4.679, 10.667], [0.095, 6.328, 11.976], [4.225, 3.693, 11.905], [6.309, 0.128, 6.193], [5.06, 5.32, 7.574], [6.005, 8.399, 12.988], [4.082, 6.23, 10.984], [3.469, 4.359, 9.433], [6.863, 2.955, 7.637], [2.055, 2.389, 6.962], [5.139, 1.454, 9.497], [2.399, 9.7, 13.119], [10.346, 6.828, 7.821], [1.585, 2.335, 8.52], [8.13, 5.674, 8.915], [8.435, 7.811, 12.635], [7.522, 1.232, 11.487], [3.745, 1.49, 13.164], [6.619, 6.899, 6.011], [10.351, 2.11, 11.987], [10.436, 1.923, 10.385], [6.592, 6.936, 10.774], [3.594, 10.123, 8.434], [2.75, 7.057, 6.174], [8.44, 4.96, 11.332], [6.035, 4.497, 10.234], [7.47, 10.109, 11.634], [6.418, 1.572, 5.434], [9.166, 7.465, 5.58], [8.841, 1.662, 12.353], [3.431, 10.082, 6.828], [10.021, 4.987, 6.069], [7.791, 7.989, 6.294], [2.642, 0.963, 6.464], [6.151, 4.342, 5.46], [6.517, 0.387, 7.778], [5.177, 7.891, 14.389], [0.023, 9.116, 12.22], [4.187, 0.143, 9.833], [4.927, 2.57, 12.862], [9.66, 3.036, 7.989], [7.29, 5.513, 10.316], [9.029, 7.041, 8.741], [10.364, 6.546, 6.21], [6.956, 3.012, 6.003], [6.589, 1.735, 8.664], [8.534, 3.008, 5.607], [9.867, 3.431, 6.414], [0.014, 3.678, 12.406], [7.502, 9.102, 12.907], [7.341, 9.453, 5.741], [6.017, 7.412, 23.56], [8.409, 9.16, 21.552], [3.209, 0.411, 23.507], [5.32, 5.431, 18.746], [5.688, 2.161, 21.749], [9.826, 0.407, 22.038], [6.016, 0.412, 23.56], [3.16, 9.162, 21.55], [0.369, 7.25, 16.601], [2.074, 3.844, 19.183], [4.383, 7.12, 19.837], [8.919, 2.127, 19.181], [8.068, 0.413, 15.899], [7.16, 9.16, 23.137], [0.637, 5.884, 18.337], [2.989, 1.986, 19.321], [4.575, 7.411, 22.033], [1.364, 5.634, 15.765], [0.53, 9.337, 19.381], [2.057, 0.095, 19.538], [0.517, 8.047, 14.663], [5.688, 5.66, 21.748], [3.159, 2.162, 21.551], [0.767, 0.408, 23.563], [3.159, 5.664, 21.551], [4.65, 4.063, 19.927], [8.457, 3.912, 23.512], [9.188, 5.618, 19.019], [1.912, 5.658, 23.138], [6.016, 3.912, 23.562], [0.437, 9.16, 21.75], [6.053, 0.852, 16.49], [7.162, 5.66, 23.138], [1.912, 2.159, 23.138], [8.736, 5.041, 15.188], [7.161, 2.16, 23.138], [0.767, 3.909, 23.566], [3.207, 3.911, 23.506], [7.15, 6.43, 18.982], [1.981, 7.894, 19.508], [8.409, 2.162, 21.554], [1.998, 4.106, 16.956], [3.533, 3.515, 16.038], [3.209, 7.411, 23.509], [9.824, 7.409, 22.038], [4.576, 3.912, 22.034], [4.489, 0.502, 19.965], [9.674, 3.874, 19.985], [3.885, 9.93, 17.66], [2.407, 5.865, 19.556], [0.437, 5.659, 21.751], [7.082, 1.553, 18.981], [6.095, 4.596, 17.077], [9.569, 7.66, 19.822], [0.436, 2.159, 21.753], [5.438, 2.9, 16.181], [6.186, 1.861, 12.118], [1.764, 1.933, 17.626], [0.768, 7.409, 23.563], [1.913, 9.158, 23.137], [9.824, 3.908, 22.039], [1.885, 0.154, 15.457], [8.458, 7.411, 23.513], [8.458, 0.41, 23.511], [5.938, 9.206, 19.006], [3.738, 9.098, 19.461], [4.576, 0.412, 22.035], [7.754, 8.402, 18.872], [5.687, 9.162, 21.747], [9.748, 0.388, 19.886], [8.409, 5.663, 21.553], [2.531, 7.889, 16.21], [8.016, 9.579, 17.39], [8.931, 6.909, 17.277], [1.064, 1.257, 12.671], [9.504, 1.405, 17.319], [3.453, 5.613, 17.902], [0.634, 1.293, 16.323], [0.37, 9.064, 17.487], [7.711, 2.44, 15.567], [4.019, 7.132, 13.522], [7.398, 6.035, 16.166], [0.659, 9.684, 13.908], [3.216, 9.502, 16.04], [9.081, 3.572, 15.967], [5.439, 3.181, 14.231], [5.053, 7.677, 11.438], [8.774, 4.013, 17.768], [2.336, 6.799, 14.484], [5.708, 0.585, 18.3], [9.98, 0.319, 14.972], [0.454, 3.047, 15.742], [4.642, 9.3, 14.983], [6.074, 7.104, 15.401]]}, "structure_after_r2SCAN": {"cell_angstrom": [10.5, 10.5, 29.0], "elements": "Si Si O O Si O Si O O O O O Si O O O Si O O O O Si O O Si O O O O O Si O O O O O O Si O O Si O O O Si O O O O O O Si O Si O O O Si O Si Si O Si Si Si Si Si O Si O Si O O O O Hf O Hf O O Hf O O Hf Hf Hf O Hf Hf O Hf O O O O O O O O Hf Hf O O O Hf Hf O Hf O O O O O Hf O O Hf Hf O O O Hf O O O O O Hf O O O Hf Hf O O O O Hf Hf Hf O O O O O O O O O Ti O O O Mg Ti Ti Ti O Ti O Mg Ti O O O O", "tags": "1110110010101001010011110011100110001110111001110010000001111010000001102221222211111211211112222121222122122211211222111121112111222122112121211111111111111111111111", "positions_angstrom": [[9.94, 7.758, 11.698], [10.143, 4.878, 11.392], [9.488, 7.702, 10.135], [8.092, 8.083, 7.902], [0.248, 2.961, 9.194], [7.912, 9.922, 14.197], [3.524, 4.917, 7.927], [3.116, 3.634, 6.983], [3.053, 0.688, 10.791], [4.098, 6.416, 5.435], [4.937, 2.19, 17.912], [0.769, 2.7, 6.006], [2.723, 0.694, 12.365], [2.774, 8.664, 6.405], [2.64, 6.227, 7.568], [7.688, 1.703, 9.87], [5.498, 5.743, 6.067], [0.265, 4.437, 9.93], [1.29, 6.825, 5.479], [4.812, 10.078, 5.999], [4.852, 9.306, 10.549], [4.518, 4.712, 10.656], [0.212, 6.315, 11.916], [4.324, 3.726, 11.904], [6.309, 0.128, 6.193], [5.06, 5.32, 7.574], [6.218, 8.497, 12.906], [4.161, 6.268, 10.973], [3.498, 4.382, 9.444], [6.863, 2.955, 7.637], [2.055, 2.389, 6.962], [5.152, 1.484, 9.472], [2.575, 9.732, 13.031], [10.346, 6.828, 7.821], [1.585, 2.335, 8.52], [8.13, 5.674, 8.915], [8.62, 7.819, 12.641], [7.618, 1.226, 11.433], [3.833, 1.554, 13.147], [6.619, 6.899, 6.011], [10.419, 2.112, 11.97], [10.462, 1.91, 10.373], [6.678, 6.944, 10.806], [3.594, 10.123, 8.434], [2.75, 7.057, 6.174], [8.506, 4.964, 11.337], [6.085, 4.51, 10.222], [7.684, 10.101, 11.518], [6.418, 1.572, 5.434], [9.166, 7.465, 5.58], [8.902, 1.689, 12.342], [3.431, 10.082, 6.828], [10.021, 4.987, 6.069], [7.791, 7.989, 6.294], [2.642, 0.963, 6.464], [6.151, 4.342, 5.46], [6.517, 0.387, 7.778], [5.439, 8.002, 14.308], [0.208, 9.101, 12.14], [4.232, 0.152, 9.81], [5.053, 2.577, 12.81], [9.66, 3.036, 7.989], [7.34, 5.518, 10.336], [9.029, 7.041, 8.741], [10.364, 6.546, 6.21], [6.956, 3.012, 6.003], [6.589, 1.735, 8.664], [8.534, 3.008, 5.607], [9.867, 3.431, 6.414], [0.09, 3.676, 12.392], [7.721, 9.148, 12.827], [7.341, 9.453, 5.741], [6.477, 7.54, 23.438], [8.869, 9.289, 21.431], [3.669, 0.539, 23.386], [5.712, 5.57, 18.607], [6.148, 2.29, 21.627], [10.286, 0.536, 21.916], [6.476, 0.54, 23.438], [3.62, 9.291, 21.429], [0.744, 7.342, 16.53], [2.504, 3.949, 19.091], [4.806, 7.236, 19.718], [9.322, 2.243, 19.067], [8.399, 0.525, 15.768], [7.62, 9.289, 23.016], [1.032, 5.985, 18.249], [3.401, 2.089, 19.21], [5.035, 7.54, 21.911], [1.693, 5.723, 15.672], [0.953, 9.462, 19.275], [2.488, 0.209, 19.438], [0.775, 8.096, 14.591], [6.148, 5.789, 21.626], [3.619, 2.291, 21.429], [1.227, 0.536, 23.442], [3.619, 5.793, 21.429], [5.114, 4.194, 19.794], [8.917, 4.041, 23.39], [9.582, 5.716, 18.921], [2.372, 5.787, 23.016], [6.476, 4.041, 23.44], [0.897, 9.288, 21.628], [6.403, 0.956, 16.366], [7.622, 5.789, 23.016], [2.372, 2.287, 23.016], [9.077, 5.165, 15.051], [7.621, 2.289, 23.017], [1.227, 4.038, 23.444], [3.668, 4.039, 23.384], [7.547, 6.54, 18.889], [2.396, 8.016, 19.398], [8.869, 2.291, 21.432], [2.348, 4.218, 16.882], [3.89, 3.644, 15.979], [3.669, 7.54, 23.387], [10.284, 7.537, 21.916], [5.036, 4.041, 21.912], [4.923, 0.616, 19.84], [10.099, 3.987, 19.865], [4.267, 10.02, 17.54], [2.813, 5.992, 19.463], [0.897, 5.788, 21.63], [7.498, 1.652, 18.85], [6.47, 4.714, 16.942], [9.987, 7.784, 19.702], [0.896, 2.288, 21.631], [5.792, 3.01, 16.089], [6.235, 1.769, 12.043], [2.13, 2.042, 17.525], [1.228, 7.537, 23.441], [2.373, 9.286, 23.015], [10.285, 4.037, 21.917], [2.158, 0.225, 15.355], [8.918, 7.54, 23.391], [8.918, 0.538, 23.389], [6.359, 9.317, 18.886], [4.163, 9.208, 19.344], [5.036, 0.541, 21.913], [8.174, 8.494, 18.728], [6.147, 9.29, 21.626], [10.192, 0.534, 19.766], [8.869, 5.792, 21.431], [2.869, 7.973, 16.088], [8.391, 9.694, 17.252], [9.296, 7.025, 17.173], [1.166, 1.271, 12.62], [9.859, 1.504, 17.204], [3.826, 5.751, 17.801], [0.982, 1.407, 16.237], [0.774, 9.186, 17.388], [8.064, 2.564, 15.477], [4.288, 7.228, 13.426], [7.74, 6.16, 16.02], [0.857, 9.722, 13.813], [3.506, 9.61, 15.95], [9.438, 3.703, 15.842], [5.697, 3.166, 14.13], [5.143, 7.714, 11.441], [9.168, 4.131, 17.654], [2.603, 6.887, 14.368], [6.119, 0.668, 18.178], [10.28, 0.418, 14.873], [0.81, 3.16, 15.646], [4.908, 9.425, 14.86], [6.351, 7.214, 15.309]]}, "run_times": ["melt and quench of 2 cells with the learned potential PET-MAD, 64 runs (166 atoms): 2,293 to 5,733 s each on 4 vCPUs (AMD EPYC, Intel Xeon).", "r²SCAN relaxation, 127 runs (166 atoms): 90 to 1,188 s each on 16 vCPUs (AMD EPYC, Intel Xeon).", "HSE06 single point, 4 runs (166 atoms): 429 to 590 s each on 16 vCPUs (AMD EPYC)."]}